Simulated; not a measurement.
{"formula": "Ba4SrMo3O12", "space_group": "Immm", "property": "electric field gradients and quadrupole couplings", "method": {"name": "r²SCAN+U (U = 2.7 eV on Mo)", "program": "dft", "known_error": "In our tests on 74 crystals, none a known magnet or with a U, 83 quadrupole couplings lay typically 10% from the measured ones, but small ones can be far off, and in four salts with nearly degenerate d orbitals Fe's Mössbauer splittings were mostly 1.6 to 3 times too large."}, "notes": ["The gradients are for atoms at rest. Vzz is the tensor's principal value of largest size. A coupling is the size of eQVzz/h, for the isotope's tabulated quadrupole moment Q (Stone, IAEA, INDC(NDS)-0833, 2021). A site's number counts its element's sites in the structure's order.", "The gradients are those of the magnetic state, whose order, uneven filling of the orbitals or slight distortion can give a site a gradient or an asymmetry that the structure's symmetry forbids. Where it makes a site's atoms differ, the largest is given. An NQR line leaves out the hyperfine field of that order, which would split it.", "The remaining notes are on the crystal's structure and ground state.", "The gap in r²SCAN+U may be too narrow, but a U on Mo or W can also open a gap in a crystal that is really a metal.", "r²SCAN+U can choose the wrong magnetic order, or give one to a crystal that really has none.", "With a U, an order of the d orbitals can distort a crystal far more than it really does."], "caution": "Some of these results are doubtful; see the notes after them.", "values": {"sites": {"Ba": {"Vzz_1e21_V_per_m2": 6.89, "asymmetry": 0.29, "isotope": "137Ba", "quadrupole_coupling_size_MHz": 39.3, "highest_NQR_line_MHz": 19.9}, "Sr": {"Vzz_1e21_V_per_m2": -4.62, "asymmetry": 0.49, "isotope": "87Sr", "quadrupole_coupling_size_MHz": 34.1, "highest_NQR_line_MHz": 5.56}, "Mo1": {"Vzz_1e21_V_per_m2": -16.2, "asymmetry": 0.72, "isotope": "95Mo", "quadrupole_coupling_size_MHz": 8.64, "highest_NQR_line_MHz": 2.39}, "Mo2": {"Vzz_1e21_V_per_m2": -20.1, "asymmetry": 0.98, "isotope": "95Mo", "quadrupole_coupling_size_MHz": 10.7, "highest_NQR_line_MHz": 2.84}, "Mo3": {"Vzz_1e21_V_per_m2": -16.9, "asymmetry": 0.25, "isotope": "95Mo", "quadrupole_coupling_size_MHz": 8.97, "highest_NQR_line_MHz": 2.66}, "O1": {"Vzz_1e21_V_per_m2": -3.76, "asymmetry": 0.35, "Vzz_axis": "along a (towards a neighbouring Mo)", "isotope": "17O", "quadrupole_coupling_size_MHz": 2.33, "highest_NQR_line_MHz": 0.683}, "O2": {"Vzz_1e21_V_per_m2": 6.06, "asymmetry": 0.05, "Vzz_axis": "along a (towards a neighbouring Mo)", "isotope": "17O", "quadrupole_coupling_size_MHz": 3.75, "highest_NQR_line_MHz": 1.12}, "O3": {"Vzz_1e21_V_per_m2": -3.4, "asymmetry": 0.12, "Vzz_axis": "along b (towards a neighbouring Mo)", "isotope": "17O", "quadrupole_coupling_size_MHz": 2.11, "highest_NQR_line_MHz": 0.63}, "O4": {"Vzz_1e21_V_per_m2": 6.23, "asymmetry": 0.2, "Vzz_axis": "along b (towards a neighbouring Mo)", "isotope": "17O", "quadrupole_coupling_size_MHz": 3.86, "highest_NQR_line_MHz": 1.15}, "O5": {"Vzz_1e21_V_per_m2": 3.29, "asymmetry": 0.15, "Vzz_axis": "along a", "isotope": "17O", "quadrupole_coupling_size_MHz": 2.04, "highest_NQR_line_MHz": 0.608}, "O6": {"Vzz_1e21_V_per_m2": 7.29, "asymmetry": 0.0, "Vzz_axis": "along c (towards a neighbouring Mo)", "isotope": "17O", "quadrupole_coupling_size_MHz": 4.51, "highest_NQR_line_MHz": 1.35}}}, "structure": {"cell": {"a": 8.321, "b": 8.398, "c": 8.429}, "sites": [["Ba", "8k", 0.25, 0.25, 0.25], ["Sr", "2a", 0, 0, 0], ["Mo", "2b", 0, 0.5, 0.5], ["Mo", "2c", 0.5, 0.5, 0], ["Mo", "2d", 0.5, 0, 0.5], ["O", "4e", 0.2781, 0, 0], ["O", "4f", 0.248, 0.5, 0], ["O", "4g", 0, 0.2792, 0], ["O", "4h", 0, 0.2568, 0.5], ["O", "4i", 0, 0, 0.271], ["O", "4j", 0.5, 0, 0.2515]], "relaxed_in": "r²SCAN+U (U = 2.7 eV on Mo)", "starting_structure": "a calculated one from the Alexandria database"}, "ground_state": {"method": "r²SCAN+U", "program": "dft", "energy_above_hull_meV_per_atom": 53, "magnetic_order": "antiferromagnetic"}, "notes_on_the_results": {"notes": ["By Löwdin's projections, O2's p orbital along the axis of Vzz holds 1.57 electrons, and the two across it 1.71 each on average; O4's p orbital along the axis of Vzz holds 1.57 electrons, and the two across it 1.71 each on average; O6's p orbital along the axis of Vzz holds 1.55 electrons, and the two across it 1.72 each on average. These counts move charge from anions to cations, so they compare only between sites with like neighbours, and to about 0.03 electron. In our tests an imbalance of under 0.2 electron followed the gradient poorly.", "Where the asymmetry is near 1, Vzz's sign and axis say little.", "The remaining notes are on the crystal's structure and ground state.", "The crystal's structure is within 0.1 Å of space group I4/mmm.", "The crystal's relaxation began in space group Im-3m with 20 atoms in the primitive cell, and didn't keep that symmetry.", "The electrons with a U may settle in several states, and this is the lowest that a search found in this cell."]}, "run_times": {"this_property": ["r²SCAN+U single point with electric field gradients (40 atoms, 96 k-points, spin-polarised): 42 s on 16 vCPUs (Intel Xeon).", "r²SCAN+U single point (40 atoms, 96 k-points, spin-polarised): 78 s on 16 vCPUs (Intel Xeon).", "Together these used 32 vCPU-minutes."]}}